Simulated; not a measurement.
{"formula": "CsTl3Po2", "space_group": "Immm", "property": "electric field gradients and quadrupole couplings", "method": {"name": "r²SCAN+rVV10", "program": "dft", "known_error": "In our tests on 74 crystals, 83 quadrupole couplings of various elements lay typically 10% from the measured ones, and within 25% four times in five, though small ones can be far off."}, "notes": ["The gradients are for atoms at rest. Vzz is the tensor's principal value of largest size. A coupling is the size of eQVzz/h, for the isotope's tabulated quadrupole moment Q (Stone, IAEA, INDC(NDS)-0833, 2021). A site's number counts its element's sites in the structure's order.", "Spin–orbit coupling is left out, which can move the gradients at and beside Tl and Po. In our tests it moved some heavy elements' by next to nothing, and Bi's in Bi₂Se₃ by over half.", "The remaining notes are on the crystal's structure and ground state.", "Nearly all the compounds of Po from which the hull is built are copies of like elements' compounds, so a missing competing phase is likelier than usual.", "The ground state's two gaps alone don't show whether spin–orbit coupling has inverted the bands.", "Without spin–orbit coupling, the gap in r²SCAN+rVV10 of a compound of Pb, Bi or Po can be far wider than the real one, as it is in PbTe and Bi₂Te₃."], "values": {"sites": {"Cs": {"Vzz_1e21_V_per_m2": -3.23, "asymmetry": 0.79, "Vzz_axis": "along a", "isotope": "133Cs", "quadrupole_coupling_size_MHz": 0.268, "highest_NQR_line_MHz": 0.054}, "Tl1": {"Vzz_1e21_V_per_m2": 9.92, "asymmetry": 0.62}, "Tl2": {"Vzz_1e21_V_per_m2": -8.2, "asymmetry": 0.72}, "Po1": {"Vzz_1e21_V_per_m2": 27.8, "asymmetry": 0.38}, "Po2": {"Vzz_1e21_V_per_m2": -35.7, "asymmetry": 0.18}}}, "structure": {"cell": {"a": 4.918, "b": 11.995, "c": 16.63}, "sites": [["Cs", "4i", 0, 0, 0.1231], ["Tl", "4g", 0, 0.3687, 0], ["Tl", "8l", 0, 0.1941, 0.3186], ["Po", "4h", 0, 0.3078, 0.5], ["Po", "4j", 0.5, 0, 0.3088]], "relaxed_in": "r²SCAN+rVV10", "starting_structure": "a guess, made by putting other elements into another crystal's structure, with its cell estimated from like compounds, by learned potentials and a fit to DFT's volumes"}, "ground_state": {"method": "r²SCAN+rVV10", "program": "dft", "energy_above_hull_meV_per_atom": 19, "magnetic_order": "none"}, "notes_on_the_results": {"notes": ["We haven't compared a gradient at Tl1, Tl2, Po1 and Po2 with measurement, so the known error doesn't cover it."]}, "run_times": {"this_property": ["r²SCAN+rVV10 single point with electric field gradients (12 atoms, 96 k-points): 60 s on 4 vCPUs (Intel Xeon)."]}}